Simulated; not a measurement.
{"material": "RhHg2", "space_group": "P4/mmm (123)", "method": "Plane-wave PAW DFT in our DFT code, on a perfect, fully ordered crystal, which may really be disordered, or stable only at another pressure or temperature. The main method, r²SCAN, relaxed it at 0 K within its space group, and searched its primitive cell for a lower electronic or magnetic state. Its Fermi surface is in r²SCAN, PBEsol, LAK (the meta-GGA of Lebeda, Aschebrock and Kümmel), HSE06 and r²SCAN with spin–orbit coupling, all from that structure and any moments, with no further search. Spin–orbit coupling is left out unless it's named. The interpolated bands were cut into sheets at a row of energies, for a thermal mean at 295 K, and Chambers's formula was summed over the electrons' semiclassical orbits on them, without magnetic breakdown. Except in any section on phonons, the scattering isn't calculated. Every state is assumed to have either the same mean free path λ or the same relaxation time, whose size then cancels from the weak-field Hall coefficient.", "definitions": "The Hall tensor R is that of E = (R B) × J, and is negative for electrons. Its mean is a third of its trace. The Hall density is 1/|eR|, from that mean, and counts the carriers only for a single round pocket. ρλ is the resistivity times an equal path, and its mean is that of the mean conductivity. The Hall mobility is the size of the mean R over the mean resistivity, so in an anisotropic metal it mixes directions. It's left out where the anisotropy is extreme, or puts it above the mobility for every choice of axes. The ballistic conductance is per area of the named plane. x lies along a, y in the plane of a and b, and z at right angles to both.", "tests": "Our tests, as shares of a Hall tensor's largest component (or of 0.5e-10 m³/C, if that is more), for assumed scattering: in the main method, finer meshes and sheets moved about 4,000 metals' tensors at 0 K by a median 0.3%, about one in 100 by over 10%, and the worst by 56%. Our own sum over the triangles stands in for the orbits where the usual sheets failed, where ρλ differs over tenfold between directions, or where the tensors at 0 and 295 K lie very far apart. In PBEsol, VASP with BoltzTraP2 repeated 131 cells of up to 8 atoms within a median 2.5% for equal paths and 5% for equal times, though a tenth were over about 20% off, and the worst 73%. The finer settings moved the mean transverse magnetoresistance at 100 T nm by a median 0.3% of itself and up to 20%, where it's over 0.001%. HSE06's k-mesh is twice as coarse as the others', and neither it nor the phonons' meshes were tested.", "lab_check": "Our Hall coefficients missed their lab check, which was fixed beforehand for equal paths. In 15 nonmagnetic compounds at room temperature, two of them silicides and none an aluminide, the main method's differed from the measured ones by a median 59%, with one sign wrong, and 5 of 14 elements' signs were wrong too. For equal times the compounds' differed by 57%, with no sign wrong. With the phonons' own scattering they differed by 39%, with no sign wrong, in the 14 that gave a value. Most of the measurements are of films or were read off figures, and three doubtful ones were left out. Other studies of three of our worst misses, which we looked for only afterwards, differ from those used by up to tenfold and lie nearer to ours, so these figures may overstate our errors up to twofold.", "doubts": ["Some of these results are doubtful; see the notes after them."], "with_the_phonons'_scattering": {"method": "The linearised Boltzmann equation was solved at 295 K, at each functional's own 0 K lattice and without spin–orbit coupling, with harmonic phonons and their couplings from density-functional perturbation theory. It leaves out thermal expansion, anharmonicity, defects and all other scattering. The mean free path is ρλ over the resistivity, averaged over three axes.", "doubts": ["Some of these results are doubtful; see the notes after them."], "by_method": {"r²SCAN": {"Hall_coefficient_1e-10_m3_C": {"field along a": -0.372, "field along c": -0.363, "mean": -0.369}, "resistivity_uohm_cm": {"along a": 4.21, "along c": 7.3, "mean": 4.9}, "mean_free_path_nm": 31.4, "Hall_mobility_cm2_V_s": 7.5, "cell_lengths_A": [4.586, 4.586, 3.031]}, "PBEsol": {"Hall_coefficient_1e-10_m3_C": {"field along a": -0.019, "field along c": -0.412, "mean": -0.15}, "resistivity_uohm_cm": {"along a": 4.1, "along c": 7.21, "mean": 4.79}, "mean_free_path_nm": 29.9, "Hall_mobility_cm2_V_s": 3.1, "cell_lengths_A": [4.562, 4.562, 2.988]}, "RPBE": {"Hall_coefficient_1e-10_m3_C": {"field along a": -0.529, "field along c": -0.568, "mean": -0.542}, "resistivity_uohm_cm": {"along a": 4.91, "along c": 8.6, "mean": 5.73}, "mean_free_path_nm": 28.4, "Hall_mobility_cm2_V_s": 9.5, "cell_lengths_A": [4.706, 4.706, 3.081]}}, "the_resistivity's_lab_check": "This method missed its lab check. At room temperature the main method differed from the measured phonon-limited resistivities of 10 compounds by a factor of 1.6 on average (7 too low). Studies of one compound can differ by 70%. It differed from 16 less certain values, most of which include defects' resistance, by a factor of 1.9 on average (15 too low).", "notes_on_the_results": {"doubts": ["In PBEsol the resistivity hadn't converged with the scattering's mesh."]}}, "Hall_coefficient_at_295_K_for_assumed_scattering_1e-10_m3_C": {"r²SCAN": {"equal_mean_free_paths": {"field along a": -2.77, "field along c": 0.559, "mean": -1.66}, "equal_relaxation_times": {"field along a": -1.96, "field along c": -0.387, "mean": -1.44}}, "PBEsol": {"equal_mean_free_paths": {"field along a": -2.48, "field along c": 0.473, "mean": -1.49}, "equal_relaxation_times": {"field along a": -1.66, "field along c": -0.435, "mean": -1.25}}, "LAK": {"equal_mean_free_paths": {"field along a": -2.73, "field along c": 0.563, "mean": -1.63}, "equal_relaxation_times": {"field along a": -2.18, "field along c": -0.285, "mean": -1.55}}, "HSE06": {"equal_mean_free_paths": {"field along a": -2.93, "field along c": 0.485, "mean": -1.79}, "equal_relaxation_times": {"field along a": -1.85, "field along c": -0.314, "mean": -1.34}}, "r²SCAN with spin–orbit coupling": {"equal_mean_free_paths": {"field along a": -2.2, "field along c": -0.235, "mean": -1.54}, "equal_relaxation_times": {"field along a": -1.29, "field along c": -0.5, "mean": -1.03}}}, "its_mean_for_equal_paths": {"sign": "All 5 methods with a value have it negative, though they share that assumption.", "range_across_methods_1e-10_m3_C": 0.3, "as_percent_of_their_mean_size": 18.0}, "from_that_mean": {"r²SCAN": {"sign": "as of electrons", "Hall_density_1e22_per_cm3": 3.76, "Hall_density_per_atom": 0.799, "Hall_mobility_for_each_nm_of_path_cm2_V_s": 1.06}, "PBEsol": {"sign": "as of electrons", "Hall_density_1e22_per_cm3": 4.18, "Hall_density_per_atom": 0.888, "Hall_mobility_for_each_nm_of_path_cm2_V_s": 0.977}, "LAK": {"sign": "as of electrons", "Hall_density_1e22_per_cm3": 3.83, "Hall_density_per_atom": 0.814, "Hall_mobility_for_each_nm_of_path_cm2_V_s": 1.02}, "HSE06": {"sign": "as of electrons", "Hall_density_1e22_per_cm3": 3.48, "Hall_density_per_atom": 0.739, "Hall_mobility_for_each_nm_of_path_cm2_V_s": 1.13}, "r²SCAN with spin–orbit coupling": {"sign": "as of electrons", "Hall_density_1e22_per_cm3": 4.05, "Hall_density_per_atom": 0.86, "Hall_mobility_for_each_nm_of_path_cm2_V_s": 0.974}}, "by_band_in_r²SCAN_for_equal_paths": {"about": "The bands near the Fermi level, upwards in energy, but for those with next to no part. Two that a screw axis sticks together on a face of the zone count as one.", "bands": [{"percent_of_the_conductivity": 0.0, "part_of_the_mean_Hall_coefficient_1e-10_m3_C": 0.006}, {"percent_of_the_conductivity": 1.8, "part_of_the_mean_Hall_coefficient_1e-10_m3_C": 0.409}, {"percent_of_the_conductivity": 70.7, "part_of_the_mean_Hall_coefficient_1e-10_m3_C": -0.242}, {"percent_of_the_conductivity": 27.5, "part_of_the_mean_Hall_coefficient_1e-10_m3_C": -1.83}]}, "magnetoresistance": {"about": "The rise of the resistivity in a field, in % and to no finer than 0.001, for equal paths. It depends only on the field times the path. A mean is over fields and currents along x, y and z. These values have no lab check.", "transverse_mean": {"r²SCAN": {"100 T nm": 0.91, "1000 T nm": 23.0}, "PBEsol": {"100 T nm": 1.1, "1000 T nm": 23.0}, "LAK": {"100 T nm": 0.8, "1000 T nm": 22.0}, "HSE06": {"100 T nm": 0.84, "1000 T nm": 23.0}, "r²SCAN with spin–orbit coupling": {"100 T nm": 0.74, "1000 T nm": 21.0}}, "longitudinal_mean": {"r²SCAN": {"100 T nm": 0.24, "1000 T nm": 7.5}, "PBEsol": {"100 T nm": 0.26, "1000 T nm": 7.5}, "LAK": {"100 T nm": 0.22, "1000 T nm": 7.2}, "HSE06": {"100 T nm": 0.25, "1000 T nm": 7.8}, "r²SCAN with spin–orbit coupling": {"100 T nm": 0.2, "1000 T nm": 6.9}}, "in_r²SCAN_at_100_T_nm": {"field along x": {"current along x": 0.32, "current along y": 1.3, "current along z": 0.45}, "field along y": {"current along x": 1.3, "current along y": 0.32, "current along z": 0.45}, "field along z": {"current along x": 0.97, "current along y": 0.97, "current along z": 0.092}}}, "Fermi_surface": {"r²SCAN": {"rho_lambda_1e-16_ohm_m2": {"along a": 14.4, "along c": 18.7, "mean": 15.6}, "mean_speed_1e5_m_s": 8.92, "ballistic_conductance_1e15_S_m2": {"(001)": 0.49, "(100)": 0.446, "(110)": 0.565, "(101)": 0.449, "(111)": 0.43}}, "PBEsol": {"rho_lambda_1e-16_ohm_m2": {"along a": 14.1, "along c": 18.5, "mean": 15.3}, "mean_speed_1e5_m_s": 8.51, "ballistic_conductance_1e15_S_m2": {"(001)": 0.497, "(100)": 0.455, "(110)": 0.579, "(101)": 0.458, "(111)": 0.441}}, "LAK": {"rho_lambda_1e-16_ohm_m2": {"along a": 14.8, "along c": 18.8, "mean": 15.9}, "mean_speed_1e5_m_s": 8.89, "ballistic_conductance_1e15_S_m2": {"(001)": 0.484, "(100)": 0.436, "(110)": 0.55, "(101)": 0.44, "(111)": 0.42}}, "HSE06": {"rho_lambda_1e-16_ohm_m2": {"along a": 14.7, "along c": 19.0, "mean": 15.9}, "mean_speed_1e5_m_s": 10.6, "ballistic_conductance_1e15_S_m2": {"(001)": 0.483, "(100)": 0.439, "(110)": 0.556, "(101)": 0.441, "(111)": 0.422}}, "r²SCAN with spin–orbit coupling": {"rho_lambda_1e-16_ohm_m2": {"along a": 14.9, "along c": 18.1, "mean": 15.8}, "mean_speed_1e5_m_s": 8.61, "ballistic_conductance_1e15_S_m2": {"(001)": 0.493, "(100)": 0.43, "(110)": 0.551, "(101)": 0.449, "(111)": 0.429}}}, "at_0_K": {"Hall_coefficient_1e-10_m3_C": {"r²SCAN": {"equal_mean_free_paths": {"field along a": -2.81, "field along c": 0.58, "mean": -1.68}, "equal_relaxation_times": {"field along a": -1.96, "field along c": -0.347, "mean": -1.42}}}, "largest_change_of_a_component_with_finer_meshes_and_sheets_in_r²SCAN": {"equal_mean_free_paths": {"1e-10_m3_C": 0.002, "percent_of_the_largest_component": 0.1}, "equal_relaxation_times": {"1e-10_m3_C": 0.003, "percent_of_the_largest_component": 0.2}}}, "copper_calculated_likewise": {"Hall_coefficient_at_295_K_1e-10_m3_C": {"with_the_phonons'_scattering": {"r²SCAN": -0.399, "PBEsol": -0.389, "RPBE": -0.477}, "equal_mean_free_paths": {"r²SCAN": -0.357, "PBEsol": -0.358, "LAK": -0.35, "HSE06": -0.375}, "equal_relaxation_times": {"r²SCAN": -0.452, "PBEsol": -0.453, "LAK": -0.444, "HSE06": -0.472}}, "transverse_magnetoresistance_at_100_T_nm_percent": {"r²SCAN": 0.027, "PBEsol": 0.027, "LAK": 0.027, "HSE06": 0.028}}, "structure_in_r²SCAN": {"conventional_cell": {"lengths_A": [4.5862, 4.5862, 3.0312], "angles_deg": [90.0, 90.0, 90.0]}, "primitive_vectors_A": [[4.5862, 0.0, 0.0], [0.0, 4.5862, 0.0], [0.0, 0.0, 3.0312]], "fractional_sites": [["Rh", 0.0, 0.0, 0.0], ["Hg", 0.0, 0.5, 0.5], ["Hg", 0.5, 0.0, 0.5]]}, "notes_on_the_results": {"doubts": ["For a field along at least one axis, the Hall coefficient's sign depends on the scattering."]}, "run_times": ["r²SCAN relaxation of the crystal, with a search for lower electronic states, in our DFT code (3 atoms): 57 s on 32 vCPUs (AMD EPYC 9755).", "r²SCAN Fermi sheets at 295 K, with their orbits in a magnetic field, in our DFT code (3 atoms): 178 s on 16 vCPUs (Intel Xeon).", "r²SCAN Fermi sheets at 0 K, with their orbits in a magnetic field, in our DFT code, 2 runs (3 atoms): 14 to 16 s each on 16 vCPUs (AMD EPYC, Intel Xeon).", "PBEsol Fermi sheets at 295 K, with their orbits in a magnetic field, in our DFT code (3 atoms): 174 s on 16 vCPUs (Intel Xeon).", "LAK Fermi sheets at 295 K, with their orbits in a magnetic field, in our DFT code (3 atoms): 61 s on 16 vCPUs (Intel Xeon).", "HSE06 Fermi sheets at 295 K, with their orbits in a magnetic field, in our DFT code (3 atoms): 94 s on 16 vCPUs (Intel Xeon).", "r²SCAN with spin–orbit coupling Fermi sheets at 295 K, with their orbits in a magnetic field, in our DFT code (3 atoms): 213 s on 16 vCPUs (Intel Xeon).", "r²SCAN phonons and their Hall coefficient, in our DFT code (3 atoms): 525 s on 32 vCPUs (Intel Xeon).", "PBEsol relaxation of the crystal, with a search for lower electronic states, in our DFT code (3 atoms): 24 s on 32 vCPUs (AMD EPYC).", "PBEsol phonons and their Hall coefficient, in our DFT code (3 atoms): 373 s on 32 vCPUs (Intel Xeon).", "RPBE relaxation of the crystal, with a search for lower electronic states, in our DFT code (3 atoms): 26 s on 32 vCPUs (AMD EPYC).", "RPBE phonons and their Hall coefficient, in our DFT code (3 atoms): 651 s on 32 vCPUs (AMD EPYC 9755)."]}